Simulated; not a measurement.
{"series": "Al(CH3)ClI* → Al(CH3)I* + Cl*, on the clean faces of conductors", "what_changes": "the face", "about": "These values are gathered from the members' own records, and the series may have further members that aren't given here. A pair of members is compared in the methods that have both. The methods disagree on it if two put it in opposite orders, each by more than any stated margin, and it's otherwise too close to tell if one is within that margin. Signs are counted likewise. A percentage is null where the mean size is within the margin. Agreement between methods doesn't show that they're right.", "quantities": [{"quantity": "the reaction's energy, in eV", "methods_and_checks": ["Plane-wave PAW DFT. rev-vdW-DF2 made the structures and vibrations, from starts that learned potentials proposed, and r²SCAN+rVV10, optB88-vdW and RPBE are single points on those structures. optB88-vdW is close kin to rev-vdW-DF2, so their agreement shows little, and RPBE has no dispersion, so it binds large fragments too weakly. A star marks what is adsorbed. Each fragment is alone in its cell on a clean face, where a film that grows is crowded and rough. Energies are electronic, with no zero-point energy unless they say so. Against 9 binding energies of H, O and small molecules on Ru, Rh and Ir, derived from measurements, the mean absolute error was 0.33 eV (29% of the mean size) in rev-vdW-DF2, 0.49 (43%) in r²SCAN+rVV10, 0.33 (29%) in optB88-vdW and 0.29 (25%) in RPBE. In rev-vdW-DF2, all of them were too strong. RPBE's error is mostly that of NH₃ and two alkanes, which it binds too weakly or not at all. In rev-vdW-DF2, 7 differences between them of over 0.2 eV (0.61 on average) were 25% off, and 100% had the right sign. So rev-vdW-DF2 missed our pass mark (0.2 eV and 25%, with differences under 50% off and 85% right in sign). Trends between faces are barely tested. No measured case had a halogen, a precursor or a large ligand, or was on Mo or a compound. In all 26 whole reactions that were checked against tabulated enthalpies (of metal halides, carbonyls and RuO₄), all four methods put the way from the gaseous precursor to the film too far uphill, by a mean 1.6 to 1.9 eV a molecule (47% to 57% of the mean size). Their spread doesn't show this error, and how it's shared among the steps is unknown."], "members": [{"member": "Al₃Sc(111)", "rev-vdW-DF2": 0.01, "r²SCAN+rVV10": 0.0, "optB88-vdW": 0.02, "RPBE": -0.02}, {"member": "Al₃Ta(110)", "rev-vdW-DF2": 0.43, "r²SCAN+rVV10": 0.49, "optB88-vdW": 0.45, "RPBE": 0.34}, {"member": "Al₃Ti(110)", "rev-vdW-DF2": 0.19, "r²SCAN+rVV10": 0.19, "optB88-vdW": 0.2, "RPBE": 0.12}, {"member": "D0₂₃-ZrAl₃(110)", "rev-vdW-DF2": -0.04, "r²SCAN+rVV10": -0.02, "optB88-vdW": -0.01, "RPBE": -0.1}, {"member": "γ-TiAl(110)", "rev-vdW-DF2": 0.16, "r²SCAN+rVV10": 0.19, "optB88-vdW": 0.18, "RPBE": 0.12}, {"member": "η₂-CuAl(001)", "rev-vdW-DF2": 0.22, "r²SCAN+rVV10": 0.4, "optB88-vdW": 0.18, "RPBE": 0.18}, {"member": "θ-CuAl₂(001)", "rev-vdW-DF2": 0.13, "r²SCAN+rVV10": 0.13, "optB88-vdW": 0.09, "RPBE": 0.05}, {"member": "θ-CuAl₂(101)", "rev-vdW-DF2": 0.05, "r²SCAN+rVV10": -0.01, "optB88-vdW": 0.06, "RPBE": 0.01}], "agreement": {"margin": 0.05, "all methods but RPBE": {"on_each_member's_sign": {"agree": 5, "disagree": 0, "too_close_to_tell": 3}, "on_each_pair's_order": {"agree": 20, "disagree": 0, "too_close_to_tell": 8}}, "all methods": {"on_each_member's_sign": {"agree": 4, "disagree": 0, "too_close_to_tell": 4}, "on_each_pair's_order": {"agree": 20, "disagree": 0, "too_close_to_tell": 8}}, "r²SCAN+rVV10 against rev-vdW-DF2": {"on_each_member's_sign": {"agree": 5, "disagree": 0, "too_close_to_tell": 3}, "on_each_pair's_order": {"agree": 22, "disagree": 0, "too_close_to_tell": 6}, "mean_difference": 0.0275, "mean_absolute_difference_as_percent_of_the_mean_size": 29.3, "mean_absolute_difference_in_changes_between_members_as_percent_of_their_mean_size": 44.7}, "optB88-vdW against rev-vdW-DF2": {"on_each_member's_sign": {"agree": 5, "disagree": 0, "too_close_to_tell": 3}, "on_each_pair's_order": {"agree": 21, "disagree": 0, "too_close_to_tell": 7}, "mean_difference": 0.0025, "mean_absolute_difference_as_percent_of_the_mean_size": 14.6, "mean_absolute_difference_in_changes_between_members_as_percent_of_their_mean_size": 17.1}, "RPBE against rev-vdW-DF2": {"on_each_member's_sign": {"agree": 4, "disagree": 0, "too_close_to_tell": 4}, "on_each_pair's_order": {"agree": 22, "disagree": 0, "too_close_to_tell": 6}, "mean_difference": -0.0563, "mean_absolute_difference_as_percent_of_the_mean_size": 36.6, "mean_absolute_difference_in_changes_between_members_as_percent_of_their_mean_size": 15.2}}}, {"quantity": "the barrier, as the rise from the reactants to the highest of them, the top and the products, in eV", "methods_and_checks": ["Plane-wave PAW DFT. rev-vdW-DF2 made the structures and vibrations, from starts that learned potentials proposed, and r²SCAN+rVV10, optB88-vdW and RPBE are single points on those structures. optB88-vdW is close kin to rev-vdW-DF2, so their agreement shows little, and RPBE has no dispersion, so it binds large fragments too weakly. A star marks what is adsorbed. Each fragment is alone in its cell on a clean face, where a film that grows is crowded and rough. Energies are electronic, with no zero-point energy unless they say so. Against 15 barriers of small molecules on Ru, Rh, Ir and NiAl, derived from measurements (three are those of functionals that match molecular beams, one of them RPBE), the mean absolute error was 0.41 eV (46% of the mean size) in rev-vdW-DF2, 0.50 (55%) in r²SCAN+rVV10, 0.35 (39%) in optB88-vdW and 0.16 (18%) in RPBE. On average rev-vdW-DF2 put the 7 from the gas 0.56 eV (77%) too low, the 5 splittings on the surface 0.29 eV (31%) too low and the 3 recombinations 0.28 eV (22%) too high. In rev-vdW-DF2, 29 differences between them of over 0.2 eV (0.87 on average) were 58% off, and 86% had the right sign. So rev-vdW-DF2 missed our pass mark (0.2 eV and 25%, with differences under 50% off and 85% right in sign). RPBE met it. Trends between faces are barely tested. No measured case had a halogen, a precursor or a large ligand, or was on Mo or a silicide. In all 26 whole reactions that were checked against tabulated enthalpies (of metal halides, carbonyls and RuO₄), all four methods put the way from the gaseous precursor to the film too far uphill, by a mean 1.6 to 1.9 eV a molecule (47% to 57% of the mean size). Their spread doesn't show this error, and how it's shared among the steps is unknown."], "members": [{"member": "Al₃Sc(111)", "rev-vdW-DF2": 0.31, "r²SCAN+rVV10": 0.38, "optB88-vdW": 0.3, "RPBE": 0.33}, {"member": "Al₃Ta(110)", "note": "In DFT a rough band between a minimum of the reactants and one of the products showed no saddle above both, so the top is the highest minimum on it.", "rev-vdW-DF2": 0.43, "r²SCAN+rVV10": 0.49, "optB88-vdW": 0.45, "RPBE": 0.34}, {"member": "Al₃Ti(110)", "rev-vdW-DF2": 0.21, "r²SCAN+rVV10": 0.24, "optB88-vdW": 0.22, "RPBE": 0.2}, {"member": "D0₂₃-ZrAl₃(110)", "rev-vdW-DF2": 0.11, "r²SCAN+rVV10": 0.15, "optB88-vdW": 0.11, "RPBE": 0.09}, {"member": "γ-TiAl(110)", "rev-vdW-DF2": 0.2, "r²SCAN+rVV10": 0.24, "optB88-vdW": 0.2, "RPBE": 0.2}, {"member": "η₂-CuAl(001)", "rev-vdW-DF2": 0.37, "r²SCAN+rVV10": 0.51, "optB88-vdW": 0.34, "RPBE": 0.41}, {"member": "θ-CuAl₂(001)", "rev-vdW-DF2": 0.35, "r²SCAN+rVV10": 0.41, "optB88-vdW": 0.36, "RPBE": 0.34}, {"member": "θ-CuAl₂(101)", "rev-vdW-DF2": 0.06, "r²SCAN+rVV10": 0.07, "optB88-vdW": 0.06, "RPBE": 0.05}], "agreement": {"margin": 0.05, "all methods but RPBE": {"on_each_member's_sign": {"agree": 8, "disagree": 0}, "on_each_pair's_order": {"agree": 22, "disagree": 0, "too_close_to_tell": 6}}, "all methods": {"on_each_member's_sign": {"agree": 7, "disagree": 0, "too_close_to_tell": 1}, "on_each_pair's_order": {"agree": 20, "disagree": 1, "too_close_to_tell": 7}}, "r²SCAN+rVV10 against rev-vdW-DF2": {"on_each_member's_sign": {"agree": 8, "disagree": 0}, "on_each_pair's_order": {"agree": 23, "disagree": 0, "too_close_to_tell": 5}, "mean_difference": 0.0563, "mean_absolute_difference_as_percent_of_the_mean_size": 22.1, "mean_absolute_difference_in_changes_between_members_as_percent_of_their_mean_size": 26.8}, "optB88-vdW against rev-vdW-DF2": {"on_each_member's_sign": {"agree": 8, "disagree": 0}, "on_each_pair's_order": {"agree": 23, "disagree": 0, "too_close_to_tell": 5}, "mean_difference": 0.0, "mean_absolute_difference_as_percent_of_the_mean_size": 3.9, "mean_absolute_difference_in_changes_between_members_as_percent_of_their_mean_size": 10.8}, "RPBE against rev-vdW-DF2": {"on_each_member's_sign": {"agree": 7, "disagree": 0, "too_close_to_tell": 1}, "on_each_pair's_order": {"agree": 21, "disagree": 1, "too_close_to_tell": 6}, "mean_difference": -0.01, "mean_absolute_difference_as_percent_of_the_mean_size": 9.8, "mean_absolute_difference_in_changes_between_members_as_percent_of_their_mean_size": 25.7}}}]}